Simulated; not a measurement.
{"material": "VB₂ on N-terminated diamond(001)", "family": "contacts to diamond", "design": {"semiconductor": "diamond", "face": "(001)", "contact": "VB2", "termination": "N"}, "name": "VB₂ on N-terminated diamond(001)", "semiconductor": "diamond", "semiconductor_face": "(001)", "contact": "VB2", "contact_structure": "relaxed from COD 2107290", "contact_space_group": "P6/mmm", "spin": "none, so any magnetic order is left out", "terminating_element": "N", "segregated_element": null, "method": "Periodic cells of alternating semiconductor and contact, each with two interfaces and its own orientation of the contact, which takes the strain. The learned potential PET-MAD chose each cell's endings and arrangement. Our DFT code then relaxed all but the semiconductor's middle in r²SCAN (PAW, 480 eV). A barrier joins r²SCAN's Fermi level to the bulk's HSE06 band edges through the electrostatic potential in that middle, with spin–orbit coupling in the valence edge. It and the interface energy are means of the cell's two interfaces. The interface energy is against the bulk semiconductor and the strained contact, whose strain energy is the learned potential's, at the chemical potentials given, which are in the middle of any range that is left free, and against the pure element for any added atoms. That with no reservoir has each cell at the potentials that favour it least, of those that the two crystals allow. A relaxation has settled once its forces are under 0.12 eV/Å and the next step promises under 0.03 eV, or once they are under 0.35 eV/Å and two steps have gained under 0.03 eV.", "check_against_measurements": {"summary": "This method failed its comparison with measurements on such contacts. Against published hole barriers of 38 contacts on bare or terminated diamond, it was 0.62 eV off (root mean square), and 0.31 eV too high on average. The difference between two contacts or terminations was 0.66 eV off, which ties with the 0.67 eV of predicting none. Compounds and interface energies are unchecked. That comparison came before terminated faces were made to keep their order, and a rerun of most of those cases was no better. The calculated gap is 5.30 eV, against a measured 5.47 (as quoted by Baumann and Nemanich, Journal of Applied Physics 83, 2072, 1998). So these values are this method's, and aren't known to be a real contact's.", "properties": {}}, "notes": ["with one cell, the barrier is that of the arrangement found, and another search could give a different one", "every interface is clean and at 0 K; the search lets the outer 3 to 4 Å of each crystal mix, which for a reactive metal can take up most or all of the contact, as that may be only 11 Å thick", "the search is short and can miss the lowest arrangement, and the barriers have no image lowering or band bending", "the k-mesh is shifted to leave out the zone's centre, so states at a band's very edge aren't sampled; a negative barrier means that the Fermi level lies in the band, and its size is rough", "VASP supplied the band edges' small steps from the k-mesh to the true extrema, and the spin–orbit shift", "each face has one terminating atom for each of its outer atoms, and the search favoured arrangements that keep that layer on it under the contact"], "electron_barrier_eV": 3.14, "hole_barrier_eV": 2.16, "hse06_band_gap_eV": 5.3, "interface_energy_J_per_m2": 2.56, "interface_energy_with_no_reservoir_J_per_m2": 3.79, "values_are": "means over the cells", "cells_without_a_result": 0, "barrier_standard_error_eV": 0.17, "barrier_standard_error_is": "from the 0.17 eV by which such a contact's cells usually scatter", "chemical_potentials_against_the_elements_eV": {"C": 0.0, "V": -1.16, "B": -0.58}, "cells": [{"contact_face": "(0001)", "contact_strains_percent": [1.2, -2.6], "area_angstrom2": 38.0, "formula": "C108B40N12V25", "electron_barrier_eV": 3.14, "hole_barrier_eV": 2.16, "interface_energy_J_per_m2": 2.56, "k_mesh": [6, 4, 1], "largest_force_eV_per_angstrom": 0.216, "relaxation_settled": true, "thickest_mixed_layer_angstrom": 0.0, "contact_atoms": 65, "contact_atoms_over_3.6_angstrom_from_the_semiconductors": 55, "structure_from_the_learned_potential": {"lattice_angstrom": [[-5.035, 0.0, 0.0], [-2.518, -7.553, 0.0], [-1.255, 3.259, 31.849]], "species": ["V", "V", "V", "V", "V", "B", "B", "B", "B", "B", "B", "B", "B", "B", "B", "V", "V", "V", "V", "V", "N", "N", "N", "N", "N", "N", "C", "C", "C", "C", "C", "C", "C", "C", "C", "C", "C", "C", "C", "C", "C", "C", "C", "C", "C", "C", "C", "C", "C", "C", "C", "C", "C", "C", "C", "C", "C", "C", "C", "C", "C", "C", "C", "C", "C", "C", "C", "C", "C", "C", "C", "C", "C", "C", "C", "C", "C", "C", "C", "C", "C", "C", "C", "C", "C", "C", "C", "C", "C", "C", "C", "C", "C", "C", "C", "C", "C", "C", "C", "C", "C", "C", "C", "C", "C", "C", "C", "C", "C", "C", "C", "C", "C", "C", "C", "C", "C", "C", "C", "C", "C", "C", "C", "C", "C", "C", "C", "C", "C", "C", "C", "C", "C", "C", "N", "N", "N", "N", "N", "N", "V", "V", "V", "V", "V", "B", "B", "B", "B", "B", "B", "B", "B", "B", "B", "V", "V", "V", "V", "V", "B", "B", "B", "B", "B", "B", "B", "B", "B", "B", "V", "V", "V", "V", "V", "B", "B", "B", "B", "B", "B", "B", "B", "B", "B"], "cartesian_positions_angstrom": [[-5.039, -0.522, -13.361], [-2.521, -2.027, -13.36], [-5.039, -3.544, -13.359], [-5.038, -6.557, -13.358], [-2.521, -5.051, -13.351], [-0.843, -2.048, -11.837], [-1.678, -0.499, -11.838], [-3.361, -0.498, -11.839], [-4.195, -2.048, -11.838], [-1.69, -3.528, -11.826], [-6.726, -6.572, -11.827], [-3.348, -3.527, -11.826], [-3.348, -6.572, -11.827], [-5.897, -5.049, -11.816], [-4.176, -5.049, -11.815], [-5.035, -3.622, -10.43], [-5.036, -6.473, -10.431], [-5.034, -0.704, -10.388], [-2.518, -1.838, -10.385], [-2.514, -5.053, -10.25], [-3.776, -1.268, -8.87], [-1.257, -1.265, -8.877], [-3.783, -3.82, -8.861], [-6.284, -3.812, -8.858], [-3.784, -6.266, -8.862], [-6.281, -6.262, -8.86], [-3.771, -7.548, -8.019], [-1.254, -2.531, -8.014], [-3.774, -2.543, -8.015], [-6.292, -7.545, -8.021], [-3.792, -5.044, -7.985], [-6.274, -5.039, -7.986], [0.005, -0.01, -7.125], [-5.031, -2.534, -7.12], [-2.514, -2.52, -7.126], [-5.032, -7.546, -7.124], [-2.516, -5.041, -7.107], [-5.032, -5.039, -7.09], [-2.518, -6.302, -6.227], [-2.518, -1.262, -6.234], [-5.03, -1.268, -6.23], [-5.035, -3.783, -6.219], [-2.518, -3.779, -6.23], [-5.032, -6.299, -6.217], [-1.259, -1.266, -5.342], [-3.774, -6.305, -5.336], [-3.772, -1.26, -5.338], [-3.774, -3.776, -5.334], [-1.26, -3.775, -5.338], [-6.295, -6.298, -5.335], [-3.778, -0.002, -4.446], [-3.776, -2.517, -4.447], [-3.775, -7.561, -4.446], [-1.259, -2.525, -4.447], [-6.296, -5.035, -4.449], [-3.775, -5.043, -4.451], [-5.036, -5.036, -3.561], [-5.036, -2.518, -3.561], [-2.518, -5.036, -3.561], [-2.518, -2.518, -3.561], [-2.518, 0.0, -3.561], [0.0, 0.0, -3.561], [-5.036, -3.777, -2.67], [-5.036, -1.259, -2.67], [-2.518, -3.777, -2.67], [-2.518, -1.259, -2.67], [-5.036, -6.294, -2.67], [-2.518, -6.294, -2.67], [-3.777, -6.294, -1.78], [-3.777, -3.777, -1.78], [-6.294, -6.294, -1.78], [-6.294, -3.777, -1.78], [-1.259, -1.259, -1.78], [-3.777, -1.259, -1.78], [-3.777, -5.036, -0.89], [-3.777, -2.518, -0.89], [-6.294, -5.036, -0.89], [-1.259, -2.518, -0.89], [-1.259, 0.0, -0.89], [-3.777, 0.0, -0.89], [-2.518, -7.553, 0.0], [-2.518, -5.036, 0.0], [-5.036, -7.553, 0.0], [-5.036, -5.036, 0.0], [-5.036, -2.518, 0.0], [-2.518, -2.518, 0.0], [-2.518, -6.294, 0.89], [-2.518, -3.777, 0.89], [-5.036, -6.294, 0.89], [-5.036, -3.777, 0.89], [-5.036, -1.259, 0.89], [-2.518, -1.259, 0.89], [-3.777, -1.259, 1.78], [-6.294, -6.294, 1.78], [-1.259, -1.259, 1.78], [-3.777, -6.294, 1.78], [-3.777, -3.777, 1.78], [-1.259, -3.777, 1.78], [-6.294, -7.553, 2.67], [-6.294, -5.036, 2.67], [-3.777, -7.553, 2.67], [-3.777, -5.036, 2.67], [-3.777, -2.518, 2.67], [-1.259, -2.518, 2.67], [-2.518, -2.518, 3.561], [-5.036, -7.553, 3.561], [-5.036, -2.518, 3.561], [-2.518, -7.553, 3.561], [-2.518, -5.036, 3.561], [-5.036, -5.036, 3.561], [-5.036, -6.295, 4.448], [-2.516, -6.294, 4.448], [-5.042, -3.773, 4.454], [-2.518, -1.264, 4.458], [-5.039, -1.257, 4.46], [-2.519, -3.774, 4.454], [-6.29, -6.299, 5.334], [-3.776, -6.297, 5.344], [-3.78, -3.774, 5.351], [-3.781, -1.26, 5.341], [-6.298, -3.777, 5.342], [-1.261, -1.261, 5.349], [-6.291, -5.037, 6.212], [-6.297, -7.555, 6.214], [-3.773, -5.036, 6.219], [-1.263, -0.005, 6.225], [-3.779, -2.507, 6.239], [-1.259, -2.525, 6.242], [-2.5, -5.047, 7.113], [-5.045, -5.048, 7.115], [-5.053, -7.54, 7.118], [-7.543, -7.545, 7.116], [-5.034, -2.528, 7.142], [-2.519, -2.526, 7.142], [-5.06, -6.291, 7.963], [-2.49, -6.292, 7.958], [-2.514, -3.805, 7.982], [-2.519, -1.244, 7.977], [-5.038, -1.245, 7.977], [-5.041, -3.803, 7.984], [-3.775, -4.657, 9.43], [-1.26, -0.446, 9.443], [-3.779, -1.65, 9.529], [-1.262, -3.435, 9.54], [-6.296, -6.315, 9.539], [-4.605, -6.326, 10.935], [-5.444, -4.826, 10.939], [-2.951, -6.325, 10.936], [-2.111, -4.827, 10.941], [-2.929, -0.268, 10.941], [-4.627, -0.268, 10.942], [-4.612, -3.288, 10.948], [-2.944, -3.288, 10.949], [-2.096, -1.808, 10.95], [-5.461, -1.807, 10.95], [-3.779, -4.811, 12.472], [-1.261, -0.285, 12.473], [-6.296, -6.325, 12.475], [-3.779, -1.788, 12.477], [-1.261, -3.309, 12.477], [-5.451, -1.793, 13.973], [-2.934, -0.281, 13.972], [-2.933, -6.324, 13.97], [-5.452, -4.814, 13.971], [-2.933, -3.302, 13.972], [-2.105, -1.792, 13.973], [-4.622, -0.281, 13.972], [-4.622, -6.324, 13.97], [-2.104, -4.814, 13.971], [-4.622, -3.302, 13.973], [-1.26, -3.303, 15.483], [-3.778, -1.792, 15.488], [-1.26, -0.282, 15.481], [-6.295, -6.324, 15.485], [-3.778, -4.814, 15.481], [-5.45, -1.791, 16.995], [-2.932, -0.28, 16.993], [-2.932, -6.324, 16.991], [-5.45, -4.811, 16.991], [-2.932, -3.302, 16.993], [-2.102, -1.791, 16.995], [-4.621, -0.28, 16.994], [-4.621, -6.324, 16.992], [-2.103, -4.811, 16.992], [-4.621, -3.302, 16.994]]}, "structure_relaxed_in_r2scan": {"lattice_angstrom": [[-5.035, 0.0, 0.0], [-2.518, -7.553, 0.0], [-1.26, 3.313, 31.929]], "species": ["V", "V", "V", "V", "V", "B", "B", "B", "B", "B", "B", "B", "B", "B", "B", "V", "V", "V", "V", "V", "N", "N", "N", "N", "N", "N", "C", "C", "C", "C", "C", "C", "C", "C", "C", "C", "C", "C", "C", "C", "C", "C", "C", "C", "C", "C", "C", "C", "C", "C", "C", "C", "C", "C", "C", "C", "C", "C", "C", "C", "C", "C", "C", "C", "C", "C", "C", "C", "C", "C", "C", "C", "C", "C", "C", "C", "C", "C", "C", "C", "C", "C", "C", "C", "C", "C", "C", "C", "C", "C", "C", "C", "C", "C", "C", "C", "C", "C", "C", "C", "C", "C", "C", "C", "C", "C", "C", "C", "C", "C", "C", "C", "C", "C", "C", "C", "C", "C", "C", "C", "C", "C", "C", "C", "C", "C", "C", "C", "C", "C", "C", "C", "C", "C", "N", "N", "N", "N", "N", "N", "V", "V", "V", "V", "V", "B", "B", "B", "B", "B", "B", "B", "B", "B", "B", "V", "V", "V", "V", "V", "B", "B", "B", "B", "B", "B", "B", "B", "B", "B", "V", "V", "V", "V", "V", "B", "B", "B", "B", "B", "B", "B", "B", "B", "B"], "cartesian_positions_angstrom": [[-5.034, -0.557, -13.388], [-2.518, -2.065, -13.389], [-5.035, -3.575, -13.395], [-5.036, -6.597, -13.394], [-2.518, -5.088, -13.364], [-0.842, -2.084, -11.85], [-1.679, -0.539, -11.853], [-3.358, -0.538, -11.851], [-4.193, -2.085, -11.849], [-1.691, -3.565, -11.836], [-6.725, -6.615, -11.843], [-3.344, -3.564, -11.836], [-3.348, -6.614, -11.843], [-5.893, -5.084, -11.827], [-4.179, -5.084, -11.826], [-5.037, -3.633, -10.462], [-5.038, -6.514, -10.458], [-5.038, -0.744, -10.407], [-2.516, -1.864, -10.384], [-2.516, -5.129, -10.337], [-3.777, -1.264, -8.875], [-1.257, -1.267, -8.871], [-3.788, -3.804, -8.863], [-6.283, -3.805, -8.862], [-3.786, -6.268, -8.866], [-6.285, -6.268, -8.865], [-3.78, -7.541, -8.028], [-1.25, -2.542, -8.023], [-3.784, -2.539, -8.023], [-6.29, -7.541, -8.028], [-3.797, -5.035, -8.008], [-6.274, -5.035, -8.006], [0.001, -0.006, -7.133], [-5.035, -2.53, -7.122], [-2.517, -2.52, -7.132], [-5.035, -7.548, -7.128], [-2.518, -5.038, -7.125], [-5.036, -5.036, -7.104], [-2.516, -6.296, -6.237], [-2.519, -1.262, -6.238], [-5.034, -1.263, -6.236], [-5.035, -3.782, -6.222], [-2.518, -3.78, -6.234], [-5.037, -6.295, -6.228], [-1.259, -1.258, -5.345], [-3.777, -6.299, -5.343], [-3.776, -1.261, -5.343], [-3.777, -3.774, -5.337], [-1.26, -3.774, -5.338], [-6.294, -6.302, -5.339], [-3.777, -0.003, -4.45], [-3.776, -2.519, -4.449], [-3.776, -7.553, -4.452], [-1.26, -2.516, -4.451], [-6.296, -5.038, -4.453], [-3.775, -5.038, -4.452], [-5.036, -5.036, -3.561], [-5.036, -2.518, -3.561], [-2.518, -5.036, -3.561], [-2.518, -2.518, -3.561], [-2.518, 0.0, -3.561], [0.0, 0.0, -3.561], [-5.036, -3.777, -2.67], [-5.036, -1.259, -2.67], [-2.518, -3.777, -2.67], [-2.518, -1.259, -2.67], [-5.036, -6.294, -2.67], [-2.518, -6.294, -2.67], [-3.777, -6.294, -1.78], [-3.777, -3.777, -1.78], [-6.294, -6.294, -1.78], [-6.294, -3.777, -1.78], [-1.259, -1.259, -1.78], [-3.777, -1.259, -1.78], [-3.777, -5.036, -0.89], [-3.777, -2.518, -0.89], [-6.294, -5.036, -0.89], [-1.259, -2.518, -0.89], [-1.259, 0.0, -0.89], [-3.777, 0.0, -0.89], [-2.518, -7.553, 0.0], [-2.518, -5.036, 0.0], [-5.036, -7.553, 0.0], [-5.036, -5.036, 0.0], [-5.036, -2.518, 0.0], [-2.518, -2.518, 0.0], [-2.518, -6.294, 0.89], [-2.518, -3.777, 0.89], [-5.036, -6.294, 0.89], [-5.036, -3.777, 0.89], [-5.036, -1.259, 0.89], [-2.518, -1.259, 0.89], [-3.777, -1.259, 1.78], [-6.294, -6.294, 1.78], [-1.259, -1.259, 1.78], [-3.777, -6.294, 1.78], [-3.777, -3.777, 1.78], [-1.259, -3.777, 1.78], [-6.294, -7.553, 2.67], [-6.294, -5.036, 2.67], [-3.777, -7.553, 2.67], [-3.777, -5.036, 2.67], [-3.777, -2.518, 2.67], [-1.259, -2.518, 2.67], [-2.518, -2.518, 3.561], [-5.036, -7.553, 3.561], [-5.036, -2.518, 3.561], [-2.518, -7.553, 3.561], [-2.518, -5.036, 3.561], [-5.036, -5.036, 3.561], [-5.037, -6.294, 4.445], [-2.521, -6.293, 4.445], [-5.04, -3.774, 4.449], [-2.518, -1.262, 4.451], [-5.038, -1.261, 4.45], [-2.52, -3.775, 4.451], [-6.298, -6.302, 5.329], [-3.778, -6.299, 5.341], [-3.781, -3.775, 5.346], [-3.778, -1.261, 5.341], [-6.296, -3.78, 5.343], [-1.26, -1.265, 5.35], [-6.3, -5.046, 6.214], [-6.292, -7.554, 6.219], [-3.78, -5.038, 6.229], [-1.26, -0.004, 6.235], [-3.781, -2.513, 6.242], [-1.261, -2.529, 6.244], [-2.508, -5.058, 7.119], [-5.054, -5.059, 7.116], [-5.05, -7.543, 7.122], [-7.537, -7.541, 7.121], [-5.038, -2.524, 7.142], [-2.522, -2.524, 7.141], [-5.05, -6.3, 7.964], [-2.504, -6.298, 7.966], [-2.512, -3.803, 7.977], [-2.525, -1.246, 7.979], [-5.03, -1.245, 7.979], [-5.043, -3.805, 7.977], [-3.778, -4.608, 9.452], [-1.26, -0.457, 9.454], [-3.779, -1.629, 9.556], [-1.256, -3.425, 9.554], [-6.295, -6.304, 9.573], [-4.602, -6.305, 10.94], [-5.445, -4.811, 10.949], [-2.953, -6.306, 10.941], [-2.109, -4.81, 10.948], [-2.928, -0.247, 10.952], [-4.627, -0.246, 10.951], [-4.612, -3.267, 10.971], [-2.942, -3.269, 10.97], [-2.095, -1.789, 10.971], [-5.46, -1.792, 10.971], [-3.777, -4.795, 12.491], [-1.259, -0.259, 12.494], [-6.296, -6.306, 12.512], [-3.778, -1.772, 12.505], [-1.26, -3.289, 12.505], [-5.451, -1.774, 13.999], [-2.934, -0.263, 14.002], [-2.932, -6.306, 13.996], [-5.45, -4.795, 14.002], [-2.933, -3.285, 14.002], [-2.104, -1.774, 14.0], [-4.622, -0.263, 14.002], [-4.623, -6.306, 13.997], [-2.104, -4.795, 14.002], [-4.621, -3.285, 14.001], [-1.26, -3.284, 15.522], [-3.778, -1.772, 15.529], [-1.259, -0.266, 15.517], [-6.296, -6.305, 15.523], [-3.778, -4.798, 15.518], [-5.45, -1.774, 17.043], [-2.933, -0.264, 17.047], [-2.933, -6.306, 17.042], [-5.451, -4.796, 17.042], [-2.933, -3.284, 17.044], [-2.105, -1.774, 17.042], [-4.622, -0.264, 17.048], [-4.621, -6.307, 17.04], [-2.104, -4.796, 17.043], [-4.622, -3.285, 17.045]]}}], "notes_on_the_results": {"notes": ["the search could add or remove atoms at the chemical potentials given, as if from a reservoir, and the interface energy includes what that gained; had the two crystals been their only source, with pure elements left over, the same cells would give 3.79 J/m², or less if those elements reacted in turn"]}, "run_times": ["structure search with the learned potential PET-MAD, 4 runs (164 to 267 atoms): 1,754 to 2,780 s each on 16 vCPUs (AMD EPYC).", "r²SCAN relaxation in our DFT code (185 atoms): 340 s on 16 vCPUs (AMD EPYC).", "r²SCAN single point in our DFT code (185 atoms): 1,061 s on 16 vCPUs (Intel Xeon)."]}